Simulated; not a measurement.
{"material": "amorphous SiO₂/largely crystalline HfO₂ with an oxide layer of 75% Ca and 25% Nb", "family": "dipole layers between amorphous silica and largely crystalline hafnia", "design": {"dopant": "Nb", "codopant": "Ca", "share": 75}, "added_cations_1e14_per_cm2": {"Ca": 5.44, "Nb": 1.81}, "method": "Learned potentials made this structure. NEP89 quenched the two films, and PET-MAD relaxed them, and then, with every mass set to 25 u, melted the middle of the stack at 5000 K, held it at 3200 K for 4.5 ps, cooled it to 1400 K in 9 ps and then to 100 K, and relaxed it. r²SCAN at 500 eV (PAW, Γ point, dipole correction) then relaxed it for up to 12 steps, towards 0.12 eV/Å. Atoms tagged 0 stayed where the potentials put them, and those tagged 2 moved as one body. The undoped stacks' and crystalline oxides' values were calculated beforehand in the DFT code, with the same PAW files. A threshold shift is the vacuum step of a blank, which is the same stack with a layer of HfO₂, less this stack's.", "check_against_measurements": "This method missed its check: for six elements, differences between mean shifts were 0.32 V off, where 0.25 was allowed and predicting no change gives 0.44. That supports a large change's direction, and not its size. The other quantities are unchecked. No measured shift was compared for Ca. No measured shift was compared for Nb.", "limits": "There is no silicon channel, gate metal or fixed charge, and the layer was put at the interface by hand. The potentials have no explicit long-range electrostatics. PET-MAD's energies favour large dipoles more than r²SCAN's do, so it probably exaggerates differences between layers. The slab's free faces can set its gap. The melt's height is fixed by an assumed volume for each oxide, which the added thickness mostly repeats.", "note": "This is one small glass. Its step scatters from glass to glass by 0.6 to 1.2 V, depending on the layer, so only the mean of many is a prediction. A state's shares are as the DFT code divides it among the atoms, and another division would give other shares.", "zero_of_the_shifts": "The blank only adds HfO₂ to HfO₂, which should shift nothing, yet its vacuum step lies 0.26 ± 0.05 V from that of the stack with no layer, for an unknown cause. So the zero of these shifts is unsure by about that much, and those from the blank were mostly more negative than the measured ones.", "threshold_shift_of_all_cells_V": {"mean": -0.777, "standard_error": 0.077, "cells": 128, "mean_from_the_stack_with_no_layer": -0.513}, "r2SCAN": {"vacuum_step_hafnia_less_silica_eV": -1.037, "slab_gap_eV": 3.691, "highest_filled_state_shares": {"O": 0.95, "Si": 0.01, "Hf": 0.03, "Ca": 0.01, "Nb": 0.0}, "lowest_empty_state_shares": {"O": 0.33, "Si": 0.01, "Hf": 0.02, "Ca": 0.01, "Nb": 0.63}, "threshold_shift_V": -0.391, "largest_force_left_eV_per_angstrom": 0.099, "dopants": {"Ca": {"effective_coordination_number": 4.87, "oxygen_bond_angstrom": 2.338, "share_of_its_oxygens_on_Si": 0.39, "share_of_its_oxygens_on_Hf": 0.48}, "Nb": {"effective_coordination_number": 5.06, "oxygen_bond_angstrom": 1.952, "share_of_its_oxygens_on_Si": 0.22, "share_of_its_oxygens_on_Hf": 0.44}}, "Si_O_Si_bridges": 44, "oxygens_on_one_Si": 8, "O_O_bonds": 0}, "structure_from_the_learned_potentials": {"cell_angstrom": [10.5, 10.5, 29.0], "elements": "O Si Si Si O O O Si O O O Si Si O Si O Si Si Si O Si O O Si O O O Si Si O O O O O Si O O Si O O Si O O O O Si O O Si O O O O Si O Si O O O Si Si O O Si O O O O O O O O O O O O O O O Hf O O O Hf O O O Hf O O Hf O Hf O O O O Hf O O O Hf O O Hf O O Hf Hf Hf O O O Hf O Hf O O O O O Hf Hf Hf Hf O O O Hf Hf O O Hf O O O Hf Hf Hf O Hf O O O Ca O Ca O O O O Ca Ca Nb O O O Ca Ca O Nb O O", "tags": "0011110000011011100100011010011000111010011111001101010011111000110111101221211111121212122121112112222112212112212122121212211112221222112122211111111111111111111", "positions_angstrom": [[3.377, 3.662, 5.988], [4.443, 4.417, 6.972], [7.246, 6.621, 9.142], [6.057, 0.714, 11.938], [7.479, 0.96, 11.167], [1.723, 5.214, 13.232], [4.053, 10.207, 8.437], [3.452, 9.07, 7.434], [10.32, 10.194, 5.802], [0.429, 7.787, 7.085], [9.6, 4.135, 7.3], [5.246, 8.469, 13.169], [5.286, 0.09, 9.367], [0.727, 4.237, 5.344], [5.739, 3.41, 13.632], [6.488, 1.058, 8.729], [2.242, 8.631, 13.374], [1.226, 7.245, 8.433], [0.24, 4.218, 8.418], [5.319, 7.057, 12.279], [5.361, 7.169, 6.916], [0.87, 9.965, 8.257], [9.397, 2.346, 5.311], [9.868, 7.491, 10.691], [0.661, 1.19, 10.189], [4.699, 8.564, 6.53], [9.107, 0.142, 13.526], [9.644, 3.925, 5.713], [10.428, 0.563, 8.932], [2.05, 7.571, 12.166], [9.028, 10.35, 9.335], [4.219, 6.012, 6.849], [7.773, 5.666, 7.944], [6.551, 6.678, 5.924], [0.925, 2.67, 10.809], [4.692, 4.566, 11.041], [10.438, 3.662, 9.894], [0.819, 9.331, 6.756], [2.505, 3.006, 10.468], [2.749, 7.837, 8.272], [1.814, 3.294, 6.191], [8.604, 7.343, 9.688], [4.837, 0.68, 10.825], [5.862, 1.934, 12.947], [2.198, 2.721, 14.801], [1.635, 6.063, 11.842], [6.019, 4.172, 6.579], [0.948, 5.666, 8.53], [7.544, 0.221, 9.725], [6.457, 9.466, 9.797], [9.992, 1.498, 7.678], [9.536, 8.624, 11.764], [1.41, 1.772, 5.781], [3.449, 4.261, 10.047], [2.364, 9.515, 6.306], [7.235, 5.285, 6.434], [1.81, 0.593, 16.291], [0.44, 2.767, 12.316], [0.635, 7.885, 9.788], [9.875, 9.289, 13.215], [5.781, 5.584, 11.693], [4.112, 3.984, 8.497], [5.928, 7.349, 8.444], [10.37, 1.303, 6.097], [6.803, 5.846, 10.48], [6.856, 9.459, 17.806], [1.483, 3.366, 7.789], [5.738, 8.235, 14.669], [3.756, 9.161, 13.117], [6.533, 4.632, 12.813], [2.477, 5.535, 10.553], [8.346, 4.826, 5.318], [7.455, 3.982, 17.648], [3.412, 5.294, 21.872], [10.41, 0.043, 21.868], [8.629, 1.418, 19.964], [6.91, 7.822, 21.681], [5.165, 3.883, 19.315], [1.886, 3.929, 19.439], [3.471, 7.946, 19.533], [6.886, 1.518, 18.021], [1.635, 1.425, 20.035], [1.009, 9.712, 13.234], [10.411, 3.82, 23.257], [5.196, 1.386, 19.998], [8.66, 2.527, 23.629], [8.698, 6.677, 20.075], [1.661, 1.157, 22.151], [8.623, 3.969, 19.93], [5.16, 7.779, 23.637], [3.412, 3.819, 23.254], [3.291, 6.627, 17.966], [5.163, 1.156, 22.151], [10.332, 4.214, 18.054], [8.628, 9.154, 19.668], [3.453, 3.692, 16.785], [3.41, 2.568, 21.668], [8.65, 0.16, 18.247], [3.356, 1.468, 18.161], [1.665, 4.967, 23.688], [3.411, 0.041, 21.865], [8.661, 6.412, 22.168], [1.66, 2.526, 23.622], [6.417, 3.219, 15.085], [1.552, 5.471, 18.149], [8.661, 10.223, 23.685], [10.412, 5.296, 21.876], [6.847, 7.979, 19.482], [10.41, 9.076, 23.264], [1.595, 0.13, 18.349], [8.531, 0.731, 16.234], [5.161, 2.525, 23.623], [10.404, 2.572, 21.67], [7.943, 2.656, 16.156], [5.162, 4.966, 23.687], [10.402, 8.09, 19.576], [10.402, 7.823, 21.682], [8.658, 7.78, 23.643], [1.66, 9.155, 19.755], [6.91, 2.57, 21.669], [9.36, 3.261, 14.996], [8.66, 1.16, 22.154], [6.926, 2.836, 19.547], [5.163, 6.408, 22.165], [6.912, 3.819, 23.256], [10.339, 6.733, 18.005], [5.158, 6.739, 20.035], [10.397, 1.415, 18.146], [5.203, 0.141, 18.248], [3.411, 9.075, 23.26], [6.913, 5.295, 21.873], [1.662, 10.222, 23.682], [10.429, 2.812, 19.555], [5.16, 10.222, 23.683], [1.658, 7.78, 23.635], [8.663, 4.968, 23.689], [8.698, 5.414, 18.49], [3.527, 2.813, 19.648], [6.911, 9.074, 23.263], [1.585, 6.626, 19.966], [1.661, 6.409, 22.165], [6.912, 0.042, 21.868], [3.409, 7.82, 21.68], [3.445, 9.395, 17.915], [0.325, 7.816, 16.038], [2.159, 8.06, 14.86], [3.983, 8.041, 16.076], [9.463, 8.233, 14.386], [4.216, 3.823, 13.782], [10.432, 9.394, 17.843], [1.463, 5.5, 16.072], [9.87, 4.465, 13.215], [7.533, 9.656, 14.922], [2.83, 4.711, 14.937], [5.175, 9.204, 19.697], [6.186, 9.758, 12.693], [4.767, 0.754, 16.112], [5.26, 5.22, 17.462], [0.256, 1.481, 14.372], [10.458, 6.136, 11.516], [3.228, 1.827, 16.143], [4.155, 5.847, 15.426], [7.105, 6.631, 17.99]]}, "structure_after_r2SCAN": {"cell_angstrom": [10.5, 10.5, 29.0], "elements": "O Si Si Si O O O Si O O O Si Si O Si O Si Si Si O Si O O Si O O O Si Si O O O O O Si O O Si O O Si O O O O Si O O Si O O O O Si O Si O O O Si Si O O Si O O O O O O O O O O O O O O O Hf O O O Hf O O O Hf O O Hf O Hf O O O O Hf O O O Hf O O Hf O O Hf Hf Hf O O O Hf O Hf O O O O O Hf Hf Hf Hf O O O Hf Hf O O Hf O O O Hf Hf Hf O Hf O O O Ca O Ca O O O O Ca Ca Nb O O O Ca Ca O Nb O O", "tags": "0011110000011011100100011010011000111010011111001101010011111000110111101221211111121212122121112112222112212112212122121212211112221222112122211111111111111111111", "positions_angstrom": [[3.377, 3.662, 5.988], [4.443, 4.417, 6.972], [7.243, 6.622, 9.134], [6.061, 0.75, 11.902], [7.483, 0.984, 11.132], [1.649, 5.194, 13.179], [4.053, 10.207, 8.437], [3.452, 9.07, 7.434], [10.32, 10.194, 5.802], [0.429, 7.787, 7.085], [9.6, 4.135, 7.3], [5.207, 8.494, 13.097], [5.292, 0.103, 9.347], [0.727, 4.237, 5.344], [5.689, 3.435, 13.595], [6.496, 1.05, 8.69], [2.203, 8.639, 13.3], [1.226, 7.245, 8.433], [0.24, 4.218, 8.418], [5.298, 7.086, 12.212], [5.361, 7.169, 6.916], [0.87, 9.965, 8.257], [9.397, 2.346, 5.311], [9.848, 7.496, 10.653], [0.67, 1.185, 10.182], [4.699, 8.564, 6.53], [9.045, 0.142, 13.455], [9.644, 3.925, 5.713], [10.428, 0.563, 8.932], [2.01, 7.561, 12.115], [9.03, 10.344, 9.322], [4.219, 6.012, 6.849], [7.773, 5.666, 7.944], [6.551, 6.678, 5.924], [0.922, 2.663, 10.804], [4.691, 4.586, 11.004], [10.434, 3.65, 9.885], [0.819, 9.331, 6.756], [2.501, 3.013, 10.472], [2.749, 7.837, 8.272], [1.814, 3.294, 6.191], [8.598, 7.363, 9.641], [4.842, 0.724, 10.789], [5.878, 1.975, 12.901], [2.145, 2.686, 14.717], [1.593, 6.054, 11.803], [6.019, 4.172, 6.579], [0.948, 5.666, 8.53], [7.548, 0.227, 9.699], [6.454, 9.477, 9.788], [9.992, 1.498, 7.678], [9.486, 8.618, 11.722], [1.41, 1.772, 5.781], [3.439, 4.265, 10.036], [2.364, 9.515, 6.306], [7.235, 5.285, 6.434], [1.774, 0.56, 16.191], [0.406, 2.748, 12.299], [0.628, 7.899, 9.773], [9.832, 9.301, 13.157], [5.767, 5.605, 11.664], [4.112, 3.984, 8.497], [5.928, 7.349, 8.444], [10.37, 1.303, 6.097], [6.829, 5.845, 10.479], [6.816, 9.408, 17.701], [1.483, 3.366, 7.789], [5.687, 8.238, 14.594], [3.715, 9.173, 13.031], [6.496, 4.664, 12.805], [2.462, 5.536, 10.527], [8.346, 4.826, 5.318], [7.412, 3.937, 17.574], [3.366, 5.241, 21.77], [10.365, -0.01, 21.767], [8.583, 1.372, 19.858], [6.865, 7.769, 21.58], [5.123, 3.824, 19.212], [1.853, 3.871, 19.323], [3.428, 7.898, 19.436], [6.843, 1.472, 17.924], [1.603, 1.375, 19.928], [0.966, 9.716, 13.162], [10.366, 3.767, 23.156], [5.148, 1.334, 19.896], [8.614, 2.474, 23.528], [8.655, 6.637, 19.976], [1.615, 1.104, 22.05], [8.576, 3.927, 19.85], [5.115, 7.726, 23.536], [3.366, 3.766, 23.153], [3.244, 6.585, 17.869], [5.117, 1.103, 22.05], [10.287, 4.164, 17.974], [8.586, 9.114, 19.567], [3.399, 3.649, 16.681], [3.364, 2.515, 21.567], [8.619, 0.113, 18.156], [3.321, 1.428, 18.045], [1.619, 4.914, 23.587], [3.365, -0.012, 21.764], [8.616, 6.359, 22.067], [1.615, 2.473, 23.521], [6.327, 3.246, 15.065], [1.504, 5.426, 18.064], [8.616, 10.17, 23.584], [10.366, 5.243, 21.775], [6.806, 7.934, 19.38], [10.365, 9.023, 23.163], [1.564, 0.078, 18.252], [8.501, 0.706, 16.143], [5.116, 2.472, 23.522], [10.358, 2.519, 21.569], [7.868, 2.618, 16.086], [5.116, 4.913, 23.586], [10.356, 8.042, 19.48], [10.357, 7.77, 21.581], [8.613, 7.727, 23.542], [1.613, 9.107, 19.664], [6.864, 2.517, 21.568], [9.266, 3.265, 14.927], [8.615, 1.107, 22.053], [6.883, 2.79, 19.458], [5.118, 6.355, 22.064], [6.867, 3.766, 23.155], [10.292, 6.684, 17.908], [5.114, 6.691, 19.925], [10.359, 1.373, 18.051], [5.164, 0.096, 18.152], [3.366, 9.022, 23.159], [6.868, 5.242, 21.772], [1.617, 10.169, 23.581], [10.391, 2.762, 19.46], [5.114, 10.169, 23.582], [1.613, 7.727, 23.534], [8.617, 4.915, 23.588], [8.654, 5.365, 18.408], [3.489, 2.758, 19.552], [6.866, 9.021, 23.162], [1.532, 6.571, 19.864], [1.616, 6.356, 22.064], [6.866, -0.011, 21.767], [3.363, 7.767, 21.579], [3.395, 9.349, 17.828], [0.291, 7.748, 15.948], [2.125, 8.058, 14.781], [3.945, 7.999, 15.997], [9.425, 8.243, 14.325], [4.151, 3.798, 13.696], [10.399, 9.345, 17.744], [1.399, 5.479, 15.985], [9.784, 4.444, 13.132], [7.494, 9.617, 14.881], [2.764, 4.667, 14.874], [5.133, 9.159, 19.594], [6.153, 9.786, 12.646], [4.728, 0.689, 16.008], [5.23, 5.168, 17.372], [0.184, 1.477, 14.347], [10.423, 6.132, 11.461], [3.198, 1.778, 16.038], [4.095, 5.811, 15.338], [7.06, 6.584, 17.897]]}, "run_times": ["melt and quench of 2 cells with the learned potential PET-MAD, 64 runs (163 atoms): 3,437 to 7,328 s each on 4 vCPUs (AMD EPYC).", "r²SCAN relaxation, 128 runs (163 atoms): 124 to 927 s each on 16 vCPUs (AMD EPYC, Intel Xeon).", "HSE06 single point, 4 runs (163 atoms): 582 to 1,084 s each on 16 vCPUs (AMD EPYC, Intel Xeon)."]}